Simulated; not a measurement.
{"material": "amorphous SiO₂/largely crystalline HfO₂ with an oxide layer of 75% Lu and 25% W", "family": "dipole layers between amorphous silica and largely crystalline hafnia", "design": {"dopant": "W", "codopant": "Lu", "share": 75}, "added_cations_1e14_per_cm2": {"Lu": 5.44, "W": 1.81}, "method": "Learned potentials made this structure. NEP89 quenched the two films, and PET-MAD relaxed them, and then, with every mass set to 25 u, melted the middle of the stack at 5000 K, held it at 3200 K for 4.5 ps, cooled it to 1400 K in 9 ps and then to 100 K, and relaxed it. r²SCAN at 500 eV (PAW, Γ point, dipole correction) then relaxed it for up to 12 steps, towards 0.12 eV/Å. Atoms tagged 0 stayed where the potentials put them, and those tagged 2 moved as one body. The undoped stacks' and crystalline oxides' values were calculated beforehand in the DFT code, with the same PAW files. A threshold shift is the vacuum step of a blank, which is the same stack with a layer of HfO₂, less this stack's.", "check_against_measurements": "This method missed its check: for six elements, differences between mean shifts were 0.32 V off, where 0.25 was allowed and predicting no change gives 0.44. That supports a large change's direction, and not its size. The other quantities are unchecked. No measured shift was compared for Lu. No measured shift was compared for W.", "limits": "There is no silicon channel, gate metal or fixed charge, and the layer was put at the interface by hand. The potentials have no explicit long-range electrostatics. PET-MAD's energies favour large dipoles more than r²SCAN's do, so it probably exaggerates differences between layers. The slab's free faces can set its gap. The melt's height is fixed by an assumed volume for each oxide, which the added thickness mostly repeats.", "note": "This is one small glass. Its step scatters from glass to glass by 0.6 to 1.2 V, depending on the layer, so only the mean of many is a prediction. A state's shares are as the DFT code divides it among the atoms, and another division would give other shares.", "zero_of_the_shifts": "The blank only adds HfO₂ to HfO₂, which should shift nothing, yet its vacuum step lies 0.26 ± 0.05 V from that of the stack with no layer, for an unknown cause. So the zero of these shifts is unsure by about that much, and those from the blank were mostly more negative than the measured ones. This layer's mean shift is negative from the blank and positive from the stack with no layer, so the calculation doesn't show which way it moves a threshold.", "threshold_shift_of_all_cells_V": {"mean": -0.104, "standard_error": 0.07, "cells": 127, "mean_from_the_stack_with_no_layer": 0.164}, "r2SCAN": {"vacuum_step_hafnia_less_silica_eV": -2.323, "slab_gap_eV": 2.771, "highest_filled_state_shares": {"O": 0.89, "Si": 0.03, "Hf": 0.0, "Lu": 0.07, "W": 0.0}, "lowest_empty_state_shares": {"O": 0.37, "Si": 0.0, "Hf": 0.04, "Lu": 0.01, "W": 0.57}, "threshold_shift_V": 0.905, "largest_force_left_eV_per_angstrom": 0.319, "dopants": {"Lu": {"effective_coordination_number": 5.23, "oxygen_bond_angstrom": 2.203, "share_of_its_oxygens_on_Si": 0.32, "share_of_its_oxygens_on_Hf": 0.61}, "W": {"effective_coordination_number": 4.73, "oxygen_bond_angstrom": 1.855, "share_of_its_oxygens_on_Si": 0.22, "share_of_its_oxygens_on_Hf": 0.33}}, "Si_O_Si_bridges": 43, "oxygens_on_one_Si": 10, "O_O_bonds": 0}, "structure_from_the_learned_potentials": {"cell_angstrom": [10.5, 10.5, 30.0], "elements": "O O O O O O Si O O O O O Si Si O O Si O O Si O O Si Si O O O Si O Si Si O O O O O Si O O O Si O O Si Si Si O Si Si Si Si Si O O Si Si O O O O O Si O O Si O O O O O O O Hf O Hf Hf O Hf Hf Hf O Hf O O O O O O O Hf Hf O Hf Hf O O O O Hf O O O Hf O O O O Hf O O O O O Hf O O O Hf Hf Hf O Hf O O O Hf Hf O O O O O O O O O O Hf Hf O O O Hf O Lu W O O Lu O W Lu Lu O O O O Lu O O O O O Lu O O O", "tags": "11011101000011110100001111110101011001101010001011111001111110011000000121112121222212212121211121221121211211122111211112222122112212222121112211111111111111111111111", "positions_angstrom": [[9.332, 4.037, 11.253], [3.314, 9.65, 13.397], [5.738, 10.232, 6.597], [6.363, 9.463, 13.29], [4.42, 4.994, 13.765], [4.537, 2.033, 10.516], [6.43, 6.566, 7.825], [2.626, 6.02, 11.579], [1.25, 0.537, 7.71], [0.655, 1.933, 5.59], [3.642, 8.702, 7.035], [6.142, 5.999, 9.347], [5.123, 5.283, 15.236], [5.274, 7.081, 10.287], [10.077, 1.259, 9.362], [6.442, 0.532, 11.149], [0.728, 7.141, 8.226], [2.204, 1.941, 9.741], [9.621, 7.134, 5.68], [8.644, 1.46, 8.564], [10.139, 5.967, 7.984], [3.02, 0.403, 5.917], [3.763, 6.086, 12.737], [8.779, 1.62, 14.024], [8.276, 9.172, 11.927], [8.719, 1.861, 12.419], [0.204, 6.013, 12.128], [10.281, 4.476, 12.53], [0.461, 9.756, 5.484], [6.71, 9.532, 11.616], [0.999, 1.764, 8.747], [5.01, 6.556, 11.801], [2.16, 6.698, 7.574], [0.952, 7.214, 9.823], [6.669, 3.198, 11.623], [4.944, 6.432, 7.111], [1.363, 0.512, 6.094], [7.943, 2.417, 9.66], [8.512, 7.944, 14.368], [7.773, 0.113, 8.338], [3.503, 0.976, 9.888], [8.379, 9.39, 6.168], [8.564, 4.108, 16.814], [7.14, 9.61, 7.225], [4.124, 10.233, 6.975], [3.674, 7.267, 7.746], [5.125, 1.715, 13.126], [10.28, 2.947, 6.575], [1.284, 6.965, 11.384], [8.06, 9.2, 13.574], [2.242, 9.877, 12.245], [8.209, 2.88, 11.213], [1.016, 3.365, 12.765], [0.056, 8.493, 7.631], [9.87, 8.713, 6.178], [5.671, 1.91, 11.66], [1.277, 0.657, 12.665], [1.42, 8.473, 11.999], [2.382, 8.167, 16.357], [9.438, 4.529, 13.876], [6.857, 1.894, 18.849], [9.252, 5.818, 6.627], [8.962, 2.128, 7.113], [6.028, 8.495, 10.596], [1.287, 1.983, 13.64], [9.746, 4.379, 5.984], [3.961, 7.389, 9.341], [6.796, 8.162, 7.888], [7.65, 5.815, 7.033], [4.055, 0.388, 8.468], [0.745, 3.134, 7.89], [3.045, 10.254, 10.85], [5.145, 6.708, 22.985], [8.648, 4.27, 20.45], [5.213, 0.609, 18.972], [8.637, 5.405, 18.523], [5.144, 2.824, 24.459], [6.788, 8.404, 20.252], [3.395, 4.12, 24.089], [1.614, 0.701, 18.942], [1.645, 2.824, 24.461], [6.896, 9.371, 24.086], [10.395, 0.341, 22.7], [6.895, 2.87, 22.504], [0.383, 6.827, 15.092], [5.148, 8.076, 24.456], [5.145, 0.016, 24.511], [10.43, 9.709, 18.541], [3.393, 2.869, 22.504], [1.647, 5.7, 19.232], [3.395, 9.37, 24.086], [8.698, 9.262, 20.535], [6.893, 4.12, 24.088], [10.381, 3.18, 20.431], [5.033, 9.617, 20.44], [1.622, 4.278, 20.728], [3.395, 0.342, 22.697], [3.283, 4.429, 18.744], [8.643, 6.706, 22.987], [10.398, 8.12, 22.5], [1.654, 1.745, 20.777], [8.589, 1.668, 20.816], [10.395, 9.368, 24.088], [3.644, 9.661, 18.26], [3.396, 5.592, 22.699], [8.586, 1.337, 17.187], [6.932, 9.862, 18.773], [1.645, 6.706, 22.984], [5.015, 9.128, 15.906], [0.024, 4.349, 18.665], [6.757, 4.374, 18.537], [8.646, 8.075, 24.458], [8.645, 0.017, 24.516], [6.861, 3.22, 20.402], [5.178, 1.737, 20.789], [5.204, 3.894, 16.099], [10.396, 2.868, 22.507], [8.607, 0.494, 19.062], [0.081, 8.534, 20.398], [3.407, 3.151, 20.404], [10.359, 1.766, 18.986], [5.146, 1.457, 22.986], [3.396, 8.119, 22.502], [1.645, 5.266, 24.512], [5.145, 5.266, 24.513], [6.944, 2.724, 16.78], [1.645, 1.456, 22.988], [8.646, 2.825, 24.461], [10.35, 1.937, 14.607], [5.134, 4.266, 20.665], [8.641, 5.266, 24.515], [6.894, 5.592, 22.699], [3.214, 7.093, 18.856], [6.899, 8.12, 22.501], [1.645, 8.074, 24.455], [6.898, 0.344, 22.698], [1.646, 0.015, 24.514], [3.458, 8.359, 20.414], [10.394, 4.12, 24.09], [1.687, 7.048, 20.901], [5.089, 7.059, 20.847], [7.53, 6.688, 19.725], [8.647, 1.457, 22.989], [10.393, 5.592, 22.701], [4.684, 0.217, 14.393], [4.144, 8.242, 17.112], [2.607, 1.914, 14.6], [4.113, 6.315, 16.199], [3.341, 2.685, 16.501], [7.644, 2.342, 14.925], [2.035, 6.298, 15.49], [5.119, 5.711, 19.059], [0.028, 7.92, 17.119], [8.649, 0.023, 14.282], [10.331, 6.996, 19.19], [1.809, 9.6, 20.322], [3.444, 1.735, 18.902], [8.562, 5.995, 15.06], [5.188, 1.39, 16.84], [6.52, 5.956, 15.104], [1.344, 6.182, 17.292], [1.584, 1.589, 17.13], [5.554, 7.659, 18.12], [10.21, 2.648, 16.844], [2.888, 6.88, 13.911], [2.153, 4.523, 15.535], [8.823, 6.784, 17.079]]}, "structure_after_r2SCAN": {"cell_angstrom": [10.5, 10.5, 30.0], "elements": "O O O O O O Si O O O O O Si Si O O Si O O Si O O Si Si O O O Si O Si Si O O O O O Si O O O Si O O Si Si Si O Si Si Si Si Si O O Si Si O O O O O Si O O Si O O O O O O O Hf O Hf Hf O Hf Hf Hf O Hf O O O O O O O Hf Hf O Hf Hf O O O O Hf O O O Hf O O O O Hf O O O O O Hf O O O Hf Hf Hf O Hf O O O Hf Hf O O O O O O O O O O Hf Hf O O O Hf O Lu W O O Lu O W Lu Lu O O O O Lu O O O O O Lu O O O", "tags": "11011101000011110100001111110101011001101010001011111001111110011000000121112121222212212121211121221121211211122111211112222122112212222121112211111111111111111111111", "positions_angstrom": [[9.246, 4.08, 11.073], [3.215, 9.661, 13.416], [5.738, 10.232, 6.597], [6.387, 9.41, 13.329], [4.183, 4.76, 13.572], [4.568, 1.941, 10.52], [6.43, 6.566, 7.825], [2.533, 5.946, 11.4], [1.25, 0.537, 7.71], [0.655, 1.933, 5.59], [3.642, 8.702, 7.035], [6.142, 5.999, 9.347], [4.966, 5.124, 14.974], [5.25, 7.038, 10.282], [10.065, 1.294, 9.378], [6.533, 0.452, 11.191], [0.728, 7.141, 8.226], [2.205, 1.913, 9.749], [9.621, 7.134, 5.68], [8.644, 1.46, 8.564], [10.139, 5.967, 7.984], [3.02, 0.403, 5.917], [3.637, 5.932, 12.575], [8.768, 1.583, 13.779], [8.26, 8.914, 12.002], [8.775, 1.814, 12.186], [0.128, 6.016, 12.025], [10.21, 4.47, 12.342], [0.461, 9.756, 5.484], [6.734, 9.435, 11.645], [0.999, 1.764, 8.747], [4.936, 6.451, 11.758], [2.16, 6.698, 7.574], [0.905, 7.297, 9.799], [6.657, 3.14, 11.624], [4.944, 6.432, 7.111], [1.363, 0.512, 6.094], [7.854, 2.438, 9.562], [8.491, 8.03, 14.672], [7.773, 0.113, 8.338], [3.493, 0.933, 9.887], [8.379, 9.39, 6.168], [8.318, 4.044, 16.494], [7.14, 9.61, 7.225], [4.124, 10.233, 6.975], [3.674, 7.267, 7.746], [5.134, 1.611, 13.107], [10.28, 2.947, 6.575], [1.234, 6.963, 11.325], [8.053, 9.136, 13.626], [2.202, 9.853, 12.207], [8.165, 2.891, 11.088], [0.952, 3.374, 12.526], [0.056, 8.493, 7.631], [9.87, 8.713, 6.178], [5.7, 1.821, 11.655], [1.209, 0.639, 12.516], [1.392, 8.439, 11.997], [2.41, 8.037, 15.971], [9.344, 4.433, 13.677], [6.607, 1.779, 18.485], [9.252, 5.818, 6.627], [8.962, 2.128, 7.113], [5.995, 8.437, 10.646], [1.221, 2.008, 13.415], [9.746, 4.379, 5.984], [3.961, 7.389, 9.341], [6.796, 8.162, 7.888], [7.65, 5.815, 7.033], [4.055, 0.388, 8.468], [0.745, 3.134, 7.89], [3.047, 10.194, 10.834], [4.871, 6.539, 22.604], [8.44, 4.059, 20.135], [4.99, 0.441, 18.639], [8.432, 5.304, 18.335], [4.87, 2.655, 24.078], [6.534, 8.213, 19.875], [3.12, 3.951, 23.708], [1.354, 0.538, 18.578], [1.371, 2.656, 24.08], [6.622, 9.202, 23.705], [10.121, 0.172, 22.319], [6.62, 2.701, 22.123], [0.196, 6.721, 14.686], [4.873, 7.907, 24.076], [4.87, -0.153, 24.13], [10.128, 9.544, 18.139], [3.119, 2.7, 22.123], [1.371, 5.606, 18.842], [3.121, 9.202, 23.705], [8.45, 9.158, 20.156], [6.618, 3.951, 23.708], [10.171, 3.029, 20.08], [4.791, 9.457, 20.12], [1.381, 4.143, 20.352], [3.121, 0.173, 22.316], [2.976, 4.218, 18.315], [8.369, 6.537, 22.606], [10.124, 7.952, 22.119], [1.405, 1.577, 20.421], [8.31, 1.5, 20.462], [10.121, 9.199, 23.707], [3.526, 9.459, 17.906], [3.122, 5.424, 22.318], [8.392, 1.241, 16.87], [6.689, 9.738, 18.421], [1.37, 6.537, 22.603], [5.084, 8.872, 15.702], [-0.19, 4.199, 18.279], [6.56, 4.306, 18.296], [8.371, 7.906, 24.076], [8.37, -0.152, 24.135], [6.604, 3.076, 20.053], [4.938, 1.577, 20.431], [5.096, 3.762, 15.859], [10.122, 2.699, 22.126], [8.354, 0.351, 18.73], [-0.207, 8.357, 20.008], [3.133, 2.978, 20.036], [10.124, 1.604, 18.659], [4.872, 1.288, 22.605], [3.122, 7.95, 22.121], [1.37, 5.097, 24.131], [4.87, 5.097, 24.132], [6.786, 2.588, 16.45], [1.371, 1.287, 22.607], [8.372, 2.657, 24.08], [10.294, 1.959, 14.381], [4.83, 4.087, 20.291], [8.367, 5.097, 24.134], [6.619, 5.423, 22.318], [3.011, 6.911, 18.485], [6.624, 7.952, 22.12], [1.37, 7.906, 24.074], [6.623, 0.175, 22.317], [1.372, -0.153, 24.133], [3.224, 8.194, 20.044], [10.12, 3.951, 23.709], [1.462, 6.892, 20.518], [4.826, 6.864, 20.488], [7.498, 6.534, 19.718], [8.373, 1.289, 22.608], [10.118, 5.424, 22.32], [4.675, 0.145, 14.401], [4.095, 8.019, 16.83], [2.508, 2.01, 14.383], [4.07, 6.113, 16.044], [3.13, 2.645, 16.309], [7.568, 2.255, 14.624], [1.804, 6.276, 15.266], [4.796, 5.486, 18.673], [-0.524, 7.958, 16.542], [8.736, -0.003, 14.111], [10.012, 6.739, 18.974], [1.552, 9.41, 19.886], [3.2, 1.547, 18.556], [8.331, 5.777, 14.879], [4.984, 1.22, 16.494], [6.322, 5.836, 14.646], [0.96, 6.371, 17.0], [1.357, 1.466, 16.807], [5.469, 7.474, 17.986], [10.026, 2.587, 16.562], [2.8, 6.75, 13.745], [1.915, 4.502, 15.462], [8.461, 6.663, 16.881]]}, "run_times": ["melt and quench of 2 cells with the learned potential PET-MAD, 64 runs (167 atoms): 3,317 to 6,830 s each on 4 vCPUs (AMD EPYC).", "r²SCAN relaxation, 128 runs (167 atoms): 148 to 882 s each on 16 vCPUs (AMD EPYC, Intel Xeon).", "HSE06 single point, 4 runs (167 atoms): 535 to 853 s each on 16 vCPUs (AMD EPYC, Intel Xeon)."]}